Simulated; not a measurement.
{"formula": "ScHf5Si4", "space_group": "P4/m", "property": "orbital make-up of the electronic states", "method": {"name": "r²SCAN, with Löwdin's projections of the states", "program": "our DFT code", "known_error": "In our tests on 61 crystals, our DFT code and VASP agreed within 0.05 eV on a centre and 1 point on a share nine times in ten, but another choice of orbitals often changes a share by 10 to 60% of itself, and typically moves a centre by 0.1 eV, or by 0.3 for an early metal's d and 0.7 for a metal's p."}, "notes": ["Our DFT code projects the states on free atoms' orbitals, made orthogonal by Löwdin's method, and our own script averages over energy, so counts and shares are approximate.", "A shell's centre is the mean energy of the middle 80% of its filled states, over all its element's atoms, and its marks are the means around their 10% and 90% points. Its count includes its share of the bonds, so a formally empty shell has one too.", "Energies are from the Fermi level, and states are counted down to −17 eV. A shell may have gaps between its marks, so its centre is a mean and needn't be a level. Weight in a distant band can pull a mark far out, and the centre too.", "Densities of states are of both spins, and are converged to about 5%, except beside narrow peaks and in dips. Those at the Fermi level are averaged over about 0.1 eV, so beside a steep edge they take in its tail.", "The rest of the states lies in shells that aren't named, such as most elements' outer s, or in no orbital, as between the atoms. Most metals' empty p shells aren't projected on, so their neighbours' counts and shares take in part of that weight.", "The d shell of Sc is wide enough to take in part of the neighbours' states, so its weight in the filled states and at the Fermi level can be too high.", "These states are calculated without spin–orbit coupling, which would split Hf 5d."], "caution": "The crystal's structure or ground state is in some doubt; see the notes after the results.", "values": {"filled_shells": {"Sc 3d": {"electrons_per_atom": 1.8, "centre_eV": -1.46, "lower_mark_eV": -5.0, "upper_mark_eV": -0.2}, "Hf 5d": {"electrons_per_atom": 3.2, "centre_eV": -2.08, "lower_mark_eV": -6.2, "upper_mark_eV": -0.4}, "Si 3p": {"electrons_per_atom": 3.0, "centre_eV": -3.25, "lower_mark_eV": -6.3, "upper_mark_eV": -1.3}}, "states_at_the_fermi_level_per_eV_per_atom": 0.62, "mean_states_per_eV_per_atom_in_ranges_from_the_fermi_level": {"−1.5 to 0 eV": 0.7, "−0.3 to 0 eV": 0.7, "0 to 0.3 eV": 0.64, "0 to 1.5 eV": 0.38}, "shares_at_the_fermi_level_percent": {"Hf 5d": 64, "Sc 3d": 19, "Si 3p": 6, "the rest": 10}, "states_at_the_fermi_level_per_eV_per_atom_of_its_element": {"Sc 3d": 1.17, "Hf 5d": 0.79, "Si 3p": 0.098}}, "structure": {"cell": {"a": 7.01, "c": 3.679}, "sites": [["Sc", "1a", 0, 0, 0], ["Hf", "1c", 0.5, 0.5, 0], ["Hf", "4k", 0.1753, 0.3313, 0.5], ["Si", "4j", 0.1237, 0.624, 0]], "relaxed_in": "r²SCAN", "starting_structure": "a calculated one from the Materials Project"}, "ground_state": {"method": "r²SCAN", "program": "our DFT code", "energy_above_hull_meV_per_atom": 26, "magnetic_order": "ferromagnetic"}, "notes_on_the_results": {"notes": ["Within 1.5 eV of the Fermi level the density of states, per eV and atom and averaged over about 0.1 eV, is highest (0.75) at −0.25 eV. Within 1.5 eV of the Fermi level it is lowest (0.19) at +1.10 eV.", "The remaining notes are on the crystal's structure and ground state.", "DFT often gives a metal weak moments that the real one lacks, so this one's may not be real."]}, "run_times": {"this_property": ["Our DFT code, r²SCAN single point with density of states, 2 runs (10 atoms, 1,800-point k-mesh for the density of states, spin-polarised): 65 s (250 k-points) and 1.8 min (960 k-points) on 16 vCPUs (AMD EPYC)."]}}